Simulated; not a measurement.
{"formula": "VAu2", "space_group": "Immm", "property": "relaxed structure and ground state", "method": {"name": "r²SCAN+D3", "program": "dft", "in_general": "The crystal is relaxed with density functional theory in a plane-wave PAW code, using r²SCAN+D3, with spin. That is r²SCAN, a meta-GGA functional, with the D3(BJ) correction for dispersion forces. DFT starts from a learned potential's guess (PET-MAD or PET-OMat) where that lies near the starting structure, and from the starting structure too where the guess goes far. A few collinear magnetic orders are tried wherever a moment survives, and the relaxation keeps the starting symmetry unless such an order lowers it. All this is at 0 K, for perfectly ordered crystals, without zero-point energy, spin–orbit coupling or a Hubbard U. D3 adds an attraction between pairs of atoms, whose strength goes by their elements and their numbers of neighbours. It is used with Becke–Johnson damping and without its three-body term. D4 has one, but its pair terms differ too, since they depend on charges and have other fitted numbers. In the binding between layers, chains or molecules, that difference outweighed the triples in about half of 38 crystals that we compared. For some elements the pairs' strength can change abruptly with the number of neighbours, which put steps of up to 75 meV per atom in the energies of their measured crystals as we scaled the cells. Such steps turned up with Cr, Mn, Fe, Co, Ni, Ge, Mo, Tc, Ru, Pd, In, Sn, W, Re, Tl and Pb, though seldom with some of them.", "caveats": ["In our tests, without D3, r²SCAN made most magnetic metals' net moments too large, a few by over half. A weak moment can be several times too large, and even a large one may not be real.", "It is sometimes given in Amm2, a subgroup of this structure's Cmcm."]}, "notes": ["In our tests, without D3, r²SCAN made most magnetic metals' net moments too large, a few by over half. A weak moment can be several times too large, and even a large one may not be real."], "values": {"volume_Å3_per_atom": 16.35, "density_g_per_cm3": 15.07, "formation_energy_eV_per_atom": -0.155, "band_gap_eV": 0.0, "magnetic_order": "antiferromagnetic", "net_spin_moment_μB_per_formula_unit": 0.0, "largest_atomic_spin_moment_μB": 2.17}, "structure": {"cell": {"a": 3.221, "b": 3.572, "c": 8.524}, "sites": [["V", "2a", 0, 0, 0], ["Au", "4i", 0, 0, 0.3368]], "relaxed_in": "r²SCAN+D3", "starting_structure": "a measured one from the Crystallography Open Database", "before_relaxation": {"space_group": "Cmcm", "cell": {"a": 8.482, "b": 4.81, "c": 4.684}, "sites": [["V", "4c", 0, 0.22, 0.25], ["Au", "8g", 0.17, 0.72, 0.25]]}}, "measured": ["Measured at an unlisted temperature, in space group Cmcm: a = 8.482 Å, b = 4.810 Å and c = 4.684 Å (Zeitschrift für Metallkunde 53, 433, 1962; COD 1510476). The relaxed volume is 2.6% larger. The relaxed crystal is more symmetric than the measured one: its cell's shape differs by strains of up to 5.5%, and its atoms are displaced by up to 0.15 Å. The measured crystal has twice as many atoms in its primitive cell."], "notes_on_the_results": {"notes": ["Relaxed VAu₂: space group Immm, 3 atoms in the primitive cell, 16.35 Å³ per atom, 15.07 g/cm³", "The crystal began in space group Cmcm with 6 atoms in the primitive cell, and ended within 0.03 Å of this higher symmetry.", "Neighbours: V has 10 Au (8 at 2.78 and 2 at 2.87 Å) and 2 V at 3.22 Å. Au has 5 V (4 at 2.78 and 1 at 2.87 Å) and 7 Au (1 at 2.78, 4 at 2.82 and 2 at 3.22 Å).", "DFT ends in this structure both from the starting structure and from a learned potential's guess.", "Formation energy: −0.155 eV per atom, from bcc V (space group Im-3m) and fcc Au (space group Fm-3m).", "Magnetism: antiferromagnetic, with no net moment. Spins are opposed in all of the V–V pairs at 3.22 Å and in none at 3.57 Å. The spins form alternating (101) layers, 3.0 Å apart. The moments within atomic spheres, whose radii are about 0.4 of each atom's shortest bond and so grow with it, are V ±2.17 μB.", "This is the lowest state found from 13 collinear starts. On the structure relaxed from parallel spins, rougher runs with fewer k-points give the states these energies in meV per V, by the share of V–V pairs that are opposed: this order (half at 3.37 Å, all at 4.77 Å and half at 4.93 Å), −110; half at 3.37 Å, 3/4 at 4.77 Å and 5/8 at 4.93 Å, −105; half at 3.37 Å, 3/4 at 4.77 Å and half at 4.93 Å, −94; half at 3.37 Å, half at 4.77 Å and 3/4 at 4.93 Å, −91; all at 3.37 Å, none at 4.77 Å and half at 4.93 Å, −34; parallel, 0. With each relaxed and with the full k-points, this state lies 126 meV per V below parallel spins. The list leaves out further states, from −87 up.", "Band gap (r²SCAN+D3): none, so it is a metal. The density of states at the Fermi level, averaged over about 0.1 eV, is 0.44 per eV per atom."]}, "run_times": {"this_calculation": ["r²SCAN+D3 single point, 10 runs: from 10 s (6 atoms, 320 k-points, light settings) to 88 s (12 atoms, 160 k-points, spin-polarised, light settings) on 4 vCPUs (Intel Xeon), summing to 5.2 min.", "r²SCAN+D3 single point, 10 runs (spin-polarised): from 8 s (12 atoms, 160 k-points, light settings) to 38 s (24 atoms, 96 k-points, light settings) on 16 vCPUs, summing to 3.2 min.", "r²SCAN+D3 relaxation, 8 runs (spin-polarised): from 12 s (6 atoms, 448 k-points, 5 steps) to 75 s (12 atoms, 486 k-points, 4 steps) on 16 vCPUs, summing to 4.2 min.", "r²SCAN+D3 relaxation (6 atoms, 144 k-points, spin-polarised, 4 steps): 17 s on 4 vCPUs (Intel Xeon).", "r²SCAN+D3 single point with band energies (6 atoms, 960 k-points, bands at 1,168 k-points, spin-polarised): 49 s on 16 vCPUs (Intel Xeon).", "s-dftd3, D3 dispersion energies at several volumes (12 atoms): 1 s on 4 vCPUs (Intel Xeon).", "Together these used 2.6 vCPU-hours."]}}